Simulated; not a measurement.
{"formula": "MgSn(SO4)3", "space_group": "R3c", "property": "band gap", "method": {"name": "HSE06, without phonons or spin–orbit coupling, but for the values that name the coupling", "program": "dft"}, "notes": ["The change that spin–orbit coupling makes to the gap is from HSE06 made self-consistent with it."], "values": {"band_gap_eV": 4.6, "gap_type": "direct", "valence_top_at": "Γ", "conduction_bottom_at": "Γ", "least_direct_gap_eV": 4.6, "band_gap_with_spin_orbit_eV": 4.6, "least_direct_gap_with_spin_orbit_eV": 4.6}, "structure": {"cell": {"a": 8.653, "c": 21.857}, "sites": [["Mg", "6a", 0, 0, -0.0047], ["Sn", "6a", 0, 0, 0.208], ["S", "18b", -0.004, 0.2895, 0.1026], ["O", "18b", 0.0249, 0.1915, 0.7677], ["O", "18b", 0.0038, 0.1944, 0.0496], ["O", "18b", 0.1523, 0.4502, 0.8268], ["O", "18b", 0.1534, 0.4625, 0.109]], "relaxed_in": "r²SCAN", "starting_structure": "a calculated one from the Materials Project"}, "ground_state": {"method": "r²SCAN", "program": "dft", "energy_above_hull_meV_per_atom": 0, "band_gap_eV": 3.44, "band_gap_with_spin_orbit_eV": 3.44, "magnetic_order": "none"}, "notes_on_the_results": {"on_the_method": {"known_error": "In our tests on crystals other than halides to which it gave 4 to 6 eV, HSE06 missed 14 measured band gaps by 0.4 eV on average, nearly always too narrow, and 28 edges of absorption by as much, either way."}}, "run_times": {"this_property": ["HSE06 single point with band energies (34 atoms, 16 k-points, bands at 2 k-points): 58 s on 16 vCPUs (AMD EPYC).", "HSE06 single point (34 atoms, 2×2×2 k-mesh): 18 s on 16 vCPUs (AMD EPYC).", "HSE06+SOC single point (34 atoms, 2×2×2 k-mesh): 2.4 min on 16 vCPUs (Intel Xeon).", "Together these used 58 vCPU-minutes."]}}